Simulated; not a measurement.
{"formula": "Mo5CrGa2", "space_group": "P-4m2", "property": "magnetic ordering temperature, exchange couplings and magnons", "method": {"name": "r²SCAN linear response, with a classical Monte Carlo", "program": "The DFT code and UppASD 6.0.2"}, "notes": ["The spins are turned slightly, with all the electrons free to relax, and the energy is mapped on E = −Σ J e·e over pairs of unit vectors, so a positive J favours parallel spins.", "The Curie–Weiss temperature is much rougher than an ordering temperature, and can have the wrong sign where couplings compete.", "A coupling's neighbours are the number of such pairs that an atom of its first site has, on average.", "An element's sites are numbered as they come in the structure.", "The remaining notes are on the crystal's structure and ground state.", "r²SCAN puts the magnetic metals Cr, Fe and Co too low in energy beside many of their compounds, so one that has been made can seem unstable, most of all where that element is among its competing phases.", "r²SCAN can give a metal moments that are too large, or that the real one lacks, and can choose the wrong order."], "caution": "Some of these results are doubtful; see the notes after them.", "values": {"curie_temperature_K": 221, "mean_field_temperature_K": 302, "curie_weiss_temperature_K": 302, "model_keeps_the_order": true, "magnon_bandwidth_meV": 169, "mean_spins_by_hirshfeld_partitioning_μB": {"Cr": 1.64}, "chief_couplings": [{"pair": "Cr–Cr", "distance_Å": 4.86, "neighbours": 2, "J_meV": 19.6}, {"pair": "Cr–Cr", "distance_Å": 4.92, "neighbours": 4, "J_meV": 3.3}, {"pair": "Cr–Cr", "distance_Å": 6.92, "neighbours": 8, "J_meV": -0.6}, {"pair": "Cr–Cr", "distance_Å": 6.95, "neighbours": 4, "J_meV": 1.0}, {"pair": "Cr–Cr", "distance_Å": 8.49, "neighbours": 8, "J_meV": 1.3}, {"pair": "Cr–Cr", "distance_Å": 9.72, "neighbours": 2, "J_meV": 5.6}, {"pair": "Cr–Cr", "distance_Å": 14.58, "neighbours": 2, "J_meV": 1.5}]}, "structure": {"cell": {"a": 4.918, "c": 4.862}, "sites": [["Mo", "1a", 0, 0, 0], ["Mo", "4k", 0.2487, 0.5, 0.2462], ["Cr", "1d", 0, 0, 0.5], ["Ga", "2g", 0, 0.5, 0.7414]], "relaxed_in": "r²SCAN", "starting_structure": "a calculated one from the Open Quantum Materials Database"}, "ground_state": {"method": "r²SCAN", "program": "dft", "energy_above_hull_meV_per_atom": 59, "magnetic_order": "ferromagnetic"}, "notes_on_the_results": {"notes": ["In this calculation it is a metal. The moments on Mo1 (0.40 μB) and Mo2 (0.10 μB) count as induced, and not as spins. Induced moments are by Hirshfeld's partitioning. The spins of Cr are given the atoms' own moments, by Hirshfeld's partitioning, since the DFT code's figure for the moment that turns with each is much smaller, or of the other sign. The magnons depend on that choice, and are rough.", "All of one atom's couplings add up to: Cr +77.9 meV. The model fades them out between 12 and 24 Å, and each sum is of the faded ones, though the chief couplings are given whole.", "In the model this order is stable against every small turn, so no spiral, canting or other order lies lower.", "The magnons are from linear spin-wave theory without anisotropy, and the stiffness D of ħω = Dq² is 945 meV Å², the geometric mean of three principal values that run from 490 to 3500. That is an exchange stiffness A of 2.5 pJ/m. The stiffness is for the crystal's own net moment, which is 0.48 times the sum of the model's spins. With the two so far apart, neither stiffness is given as a value. The higher magnons would be broadened by the electrons' spin flips.", "The response is on a k-mesh of 686 points, with a smearing of 0.1 eV.", "A metal's distant couplings converge slowly. In our test on 142 metals of up to 16 atoms, by the force theorem, a k-mesh 1.5 times as fine, with the couplings faded out by 36 Å, changed the mean-field temperature by a median 1%. It changed those stiffnesses and magnon speeds that we would give as values by a median 3%, and one in ten by over 14%, and it reversed the order's stability against small turns in 9 of the metals."]}, "run_times": {"this_property": ["r²SCAN single point (8 atoms, 128 k-points, spin-polarised, light settings): 11 s on 4 vCPUs (AMD EPYC).", "r²SCAN single point with exchange couplings (8 atoms, 686 k-points, spin-polarised): 8.6 min on 8 vCPUs (Intel Xeon).", "UppASD, classical Heisenberg Monte Carlo temperature scan with the model's ground state and spin waves (1 spin and 234 couplings per cell, supercells of some thousands of spins): 5.0 min on 2 vCPUs (Intel Xeon).", "Together these used 80 vCPU-minutes."]}}